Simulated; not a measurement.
{"formula": "C10H16Cl4Se", "space_group": "C2/c", "property": "spin–orbit splittings at the band edges", "method": {"name": "r²SCAN with spin–orbit coupling", "program": "dft", "known_error": "In our tests on 11 semiconductors with no atom heavier than tellurium, r²SCAN's split-off energies were typically 5% under the measured ones (in Carrier and Wei, arXiv:cond-mat/0403409), while its gaps are usually too narrow, and its spin splittings have had only one test against measurement (Sakano et al., arXiv:1205.3005)."}, "notes": ["The bands, and so the gap, were made self-consistent with spin–orbit coupling, with no atom moved.", "The crystal has an inversion, which with time reversal keeps every level twofold, so no band's spins are split.", "Coordinates of k are in the reciprocal axes of the conventional cell.", "The remaining notes are on the crystal's structure and ground state.", "In a crystal of molecules, the gap in r²SCAN+rVV10 was typically 35 to 45% narrower than by G₀W₀ in our tests."], "values": {"r²SCAN_gap_without_the_coupling_eV": 3.87, "r²SCAN_gap_with_the_coupling_eV": 3.86, "valence_top_at": "Γ", "conduction_bottom_at": "zone-boundary point k = (1, 0, 0)", "valence_spin_splitting_meV": 0, "valence_spin_splitting_coefficient_α_eV_Å": 0, "conduction_spin_splitting_meV": 0, "conduction_spin_splitting_coefficient_α_eV_Å": 0}, "structure": {"cell": {"a": 20.424, "b": 5.931, "c": 14.697, "beta": 133.8}, "sites": [["C", "8f", 0.0558, 0.0413, 0.2063], ["C", "8f", 0.0918, 0.2547, 0.2886], ["C", "8f", 0.1048, 0.0374, 0.1606], ["C", "8f", 0.1502, 0.3748, 0.274], ["C", "8f", 0.1895, 0.1816, 0.2566], ["H", "8f", 0.0177, 0.0386, 0.3723], ["H", "8f", 0.0622, 0.1167, 0.0679], ["H", "8f", 0.0753, 0.1036, 0.7665], ["H", "8f", 0.1091, 0.4827, 0.1906], ["H", "8f", 0.1202, 0.1333, 0.6526], ["H", "8f", 0.1318, 0.2158, 0.3873], ["H", "8f", 0.2203, 0.2399, 0.2231], ["H", "8f", 0.2404, 0.0919, 0.3458], ["Se", "4e", 0, 0.4676, 0.25], ["Cl", "8f", 0.0745, 0.4827, 0.4661], ["Cl", "8f", 0.233, 0.4421, 0.905]], "relaxed_in": "r²SCAN+rVV10", "starting_structure": "a measured one from the Crystallography Open Database"}, "ground_state": {"method": "r²SCAN+rVV10", "program": "dft", "energy_above_hull_meV_per_atom": 85, "magnetic_order": "none"}, "notes_on_the_results": {"notes": ["Without the coupling, neither edge is a threefold level that lies clear of the other bands, so no split-off energy is given."]}, "run_times": {"this_property": ["r²SCAN single point, 2 runs (62 atoms): 15 s (24 k-points) and 21 s (81 k-points) on 16 vCPUs (Intel Xeon).", "r²SCAN single point with band energies, 2 runs (62 atoms, 24 k-points): 13 s (bands at 32 k-points) and 21 s (bands at 60 k-points) on 16 vCPUs (AMD EPYC).", "r²SCAN+SOC single point with band energies (62 atoms, 24 k-points, with a search for the band edges over many further k-points): 38 s on 16 vCPUs (Intel Xeon).", "Together these used 29 vCPU-minutes."]}}